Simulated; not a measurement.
{"formula": "TiVMo14", "space_group": "Cmmm", "property": "plasma frequency and Fermi velocity", "method": {"name": "r²SCAN", "program": "The DFT code and BoltzTraP2 26.3.1", "known_error": "In our tests on 28 metals, its plasma frequencies missed the measured ones by 13% in the median and were mostly too high, most of all in the magnets Fe and FeSn, at 1.7 and 2.6 times the measured."}, "notes": ["BoltzTraP2 interpolated the bands from 2496 irreducible k-points. The sums over the Fermi surface are at 300 K, without spin–orbit coupling. The plasma frequency is Drude's, unscreened. All electrons are taken to have one mean free path λ, which isn't calculated. Correlations that make electrons heavier are left out."], "structure": {"cell": {"a": 6.281, "b": 8.887, "c": 8.876}, "sites": [["Ti", "2a", 0, 0, 0], ["V", "2b", 0.5, 0, 0], ["Mo", "2c", 0.5, 0, 0.5], ["Mo", "2d", 0, 0, 0.5], ["Mo", "4e", 0.25, 0.25, 0], ["Mo", "4f", 0.25, 0.25, 0.5], ["Mo", "8n", 0, 0.2498, 0.2477], ["Mo", "8o", 0.2518, 0, 0.2506]], "relaxed_in": "r²SCAN", "starting_structure": "a calculated one from the Alexandria database"}, "values": {"plasma_frequency_eV": 6.9, "rms_fermi_velocity_1e5_m_per_s": 7.48, "resistivity_times_mean_free_path_1e-16_ohm_m2": 8.34, "lowest_plasma_frequency_eV": 6.47, "highest_plasma_frequency_eV": 7.14, "resistivity_times_mean_free_path_along_best_axis_1e-16_ohm_m2": 7.82, "resistivity_times_mean_free_path_along_worst_axis_1e-16_ohm_m2": 9.35}, "ground_state": {"method": "r²SCAN", "program": "dft", "energy_above_hull_meV_per_atom": 11, "magnetic_order": "none"}, "notes_on_the_results": {"notes": ["The plasma frequency is 7.14 eV along a, 7.09 along b and 6.47 along c, with a root mean square of 6.90. On their own k-mesh, these sums have 0.51 states per eV and atom at the Fermi level.", "The resistivity times λ is 7.82 × 10⁻¹⁶ Ω m² along a, 8.00 along b and 9.35 along c, with a harmonic mean of 8.34."]}, "run_times": {"this_property": ["r²SCAN single point with band energies, 13 runs (16 atoms, 245 k-points): from 16 s (bands at 64 k-points) to 54 s (bands at 624 k-points) on 16 vCPUs (AMD EPYC), summing to 8.1 min.", "BoltzTraP2, band interpolation and Boltzmann transport, 5 runs (16 atoms): from 8 s (17 bands, 64 irreducible k-points) to 61 s (19 bands, 2,496 irreducible k-points) on 4 vCPUs (AMD EPYC), summing to 1.9 min.", "Together these used 2.3 vCPU-hours."]}}